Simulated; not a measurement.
{"material": "amorphous Zn₄₈Al₂₆In₁₉Sn₇ oxide", "family": "amorphous oxide semiconductors", "design": {"base": "Zn", "second": "In", "second_percent": 19, "third": "Al", "third_percent": 26, "fourth": "Sn", "fourth_percent": 7}, "nominal_atomic_percent": {"Al": 11.33, "In": 8.28, "O": 56.43, "Sn": 3.05, "Zn": 20.92}, "method": "One cell of this glass, which learned potentials quenched from the melt and DFT then relaxed. One cell's values scatter about the glass's. Springs kept the hot anions from pairing. So fast a quench leaves more disorder than a real glass has, and the composition may really crystallise or unmix. VASP then calculated the cells in r²SCAN+rVV10 at one k-point, without spin. A cell counts as relaxed if no force is over 0.15 eV/Å. A learned potential proposes how the ions follow a strain or a field, and directions in which it slides are pinned. That can leave one cell's modulus a fifth too high. The moduli are Voigt's averages, an upper bound. Neighbours are counted within 1.32 times the cation's usual distance to its three nearest anions, and their means are over the cations. The mean bond length averages each kind of bond's median. The formation energy is from the elements' crystals and molecules, whose runs had their own cutoff and k-meshes, with no correction. The electrons' responses are plain r²SCAN's. ε∞ is from our DFT code, by perturbation theory on a 3×3×3 mesh, with the cells as VASP had relaxed them. The ions' part of κ is VASP's, with Born charges from a finite field at one k-point. The spectrum is VASP's, of independent electrons on a 3×3×3 mesh, with the empty bands raised by HSE06's shift. Tauc's line is fitted where α is 30,000 to 200,000 per cm, and no gap is given where it ends well below the cells' lowest transitions. The index is at 633 nm, from our DFT code's ε∞, with that spectrum's dispersion.", "check_against_measurements": {"summary": "Against measurements on dense films and bulk glasses of oxides and oxynitrides, this method's mean error, and its root-mean-square error in a change, were: density 1% low and 5% (45 cases); Young's modulus 18% low and 21% (29 cases); index 1% high and 3% (34 cases); dielectric constant κ 3% low and 37% (76 cases); Tauc gap 13% low and 23% (31 cases, and 1 with no value). Over amorphous materials of all sorts, they were 1% high and 2% for 50 bond lengths, and 1% high and 13% for 53 coordination numbers. No formation energy or thermal conductivity was compared. Those cases had ε∞ from VASP's finite field at one k-point, so the index and κ with our DFT code's ε∞ haven't been compared with measurements.", "properties": {"density": {"bar": "met", "least_change_taken_as_resolved": "12%"}, "Young's modulus": {"bar": "missed, with an error in a change of 21% (23% among films), against a bar of 11% and 64% for predicting no change", "least_change_taken_as_resolved": "26%"}, "refractive index": {"bar": "missed, with an error in a change of 4.1% among films, against a bar of 3.5% and 19% for predicting no change", "least_change_taken_as_resolved": "7%"}, "dielectric constant κ": {"bar": "missed, with an error in a change of 37% (45% among films), against a bar of 15% and 90% for predicting no change", "least_change_taken_as_resolved": "57%"}, "mean bond length": {"bar": "missed, with an error in a change of 2.7% among films, against a bar of 2% and 22% for predicting no change", "least_change_taken_as_resolved": "4%"}, "mean coordination number": {"bar": "missed, with an error in a change of 13% (15% among films), against a bar of 10% and 69% for predicting no change", "least_change_taken_as_resolved": "17%"}}}, "atoms_in_the_cell": {"Al": 11, "In": 9, "O": 57, "Sn": 3, "Zn": 21}, "density_g_per_cm3": 5.029, "youngs_modulus_gpa": 90.286, "mean_coordination": 4.409, "mean_bond_length_angstrom": 1.978, "formation_energy_ev_per_atom": -2.057, "static_dielectric_constant": 10.575, "refractive_index": 1.949, "bulk_modulus_gpa": 91.767, "shear_modulus_gpa": 33.789, "electronic_dielectric_constant": 3.637, "hse06_gap_between_levels_at_gamma_ev": 2.537, "failures": [], "structure_from_the_learned_potential": {"cubic_cell_side_angstrom": 10.963, "positions_angstrom": {"Al": [[9.089, 8.046, 1.355], [6.219, 9.903, 6.365], [7.543, 3.128, 8.443], [0.07, 8.868, 5.629], [2.516, 5.107, 2.872], [9.064, 10.74, 10.596], [8.222, 7.598, 6.129], [1.009, 0.67, 5.86], [1.838, 10.109, 3.387], [3.035, 9.524, 6.227], [4.565, 0.376, 4.3]], "In": [[10.228, 6.019, 3.779], [9.06, 8.139, 9.301], [6.265, 3.904, 0.332], [1.823, 7.355, 8.141], [2.33, 0.771, 8.749], [6.139, 0.027, 9.656], [3.16, 9.55, 0.055], [1.577, 2.221, 3.162], [3.528, 5.567, 10.545]], "O": [[6.826, 8.486, 5.499], [10.502, 0.827, 6.813], [1.953, 5.286, 9.089], [8.304, 1.043, 3.069], [9.445, 8.856, 6.323], [8.654, 3.07, 5.056], [7.45, 0.125, 0.262], [4.052, 0.476, 10.018], [5.836, 4.547, 4.227], [7.595, 4.348, 9.751], [5.418, 1.907, 4.588], [8.673, 9.029, 2.766], [2.438, 0.229, 6.771], [10.382, 4.223, 10.513], [3.3, 3.574, 3.422], [1.309, 2.541, 8.526], [3.063, 7.705, 9.918], [2.017, 2.108, 0.954], [0.287, 7.67, 4.427], [1.334, 8.871, 6.815], [5.292, 8.992, 10.653], [8.578, 6.169, 5.118], [2.773, 8.952, 4.536], [10.797, 7.175, 8.86], [1.11, 5.157, 3.899], [5.827, 7.777, 2.583], [9.763, 9.229, 0.238], [6.696, 4.115, 7.208], [6.029, 9.592, 8.102], [3.645, 3.268, 6.914], [3.502, 6.434, 3.45], [4.401, 3.622, 10.114], [5.645, 10.512, 3.173], [8.639, 10.176, 8.971], [5.48, 2.163, 1.352], [7.862, 4.022, 1.694], [3.707, 8.317, 7.33], [6.345, 1.919, 8.815], [0.916, 2.345, 5.268], [9.124, 2.608, 8.094], [0.505, 10.36, 4.744], [1.514, 10.424, 10.093], [5.247, 5.648, 0.996], [0.568, 0.067, 2.408], [2.851, 0.612, 3.843], [4.647, 10.346, 5.756], [10.918, 4.465, 7.106], [10.847, 3.168, 2.395], [2.345, 5.98, 6.544], [2.74, 9.351, 2.007], [10.098, 1.15, 10.755], [7.885, 7.162, 7.82], [8.004, 7.254, 0.08], [9.783, 6.496, 1.83], [2.239, 5.086, 1.15], [7.399, 0.216, 6.196], [5.219, 6.22, 9.158]], "Sn": [[4.884, 8.109, 8.851], [10.128, 2.779, 6.349], [1.948, 4.202, 7.38]], "Zn": [[5.248, 3.073, 2.985], [0.836, 3.804, 0.802], [7.401, 1.497, 4.803], [9.735, 10.634, 2.966], [2.051, 6.839, 4.846], [10.814, 5.328, 9.062], [10.481, 2.503, 9.496], [0.792, 0.562, 0.576], [8.989, 10.651, 7.136], [5.41, 5.959, 3.039], [4.923, 3.153, 8.3], [6.91, 5.684, 8.444], [4.385, 3.609, 5.224], [9.035, 2.739, 2.488], [3.79, 2.091, 0.283], [7.417, 4.603, 5.389], [6.688, 0.592, 1.937], [6.15, 7.438, 0.677], [4.022, 8.353, 3.07], [6.923, 9.016, 3.594], [8.977, 5.171, 0.592]]}}, "structure_relaxed_by_dft": {"cubic_cell_side_angstrom": 10.945, "positions_angstrom": {"Al": [[9.094, 8.023, 1.362], [6.203, 9.885, 6.36], [7.536, 3.11, 8.437], [0.06, 8.837, 5.606], [2.539, 5.106, 2.872], [9.049, 10.72, 10.594], [8.201, 7.579, 6.119], [1.001, 0.667, 5.834], [1.84, 10.104, 3.372], [3.028, 9.512, 6.218], [4.551, 0.385, 4.3]], "In": [[10.228, 5.963, 3.777], [9.045, 8.134, 9.281], [6.242, 3.882, 0.316], [1.817, 7.347, 8.135], [2.316, 0.768, 8.726], [6.135, 0.011, 9.648], [3.151, 9.54, 0.047], [1.573, 2.242, 3.148], [3.521, 5.553, 10.528]], "O": [[6.8, 8.464, 5.494], [10.477, 0.83, 6.782], [1.945, 5.279, 9.078], [8.291, 1.035, 3.075], [9.423, 8.836, 6.31], [8.655, 3.075, 5.022], [7.437, 0.106, 0.278], [4.038, 0.464, 9.988], [5.831, 4.537, 4.225], [7.591, 4.337, 9.739], [5.414, 1.908, 4.58], [8.672, 9.008, 2.77], [2.421, 0.222, 6.754], [10.355, 4.221, 10.491], [3.318, 3.566, 3.404], [1.3, 2.537, 8.507], [3.059, 7.691, 9.912], [1.999, 2.123, 0.947], [0.283, 7.636, 4.409], [1.325, 8.848, 6.792], [5.293, 8.978, 10.64], [8.573, 6.151, 5.117], [2.771, 8.948, 4.525], [10.771, 7.171, 8.826], [1.139, 5.128, 3.911], [5.838, 7.763, 2.587], [9.76, 9.212, 0.243], [6.677, 4.083, 7.2], [6.026, 9.562, 8.092], [3.63, 3.25, 6.9], [3.515, 6.438, 3.449], [4.388, 3.613, 10.09], [5.613, 10.484, 3.172], [8.615, 10.171, 8.967], [5.472, 2.145, 1.337], [7.819, 4.013, 1.69], [3.69, 8.324, 7.34], [6.342, 1.909, 8.833], [0.917, 2.343, 5.248], [9.122, 2.621, 8.069], [0.494, 10.333, 4.725], [1.496, 10.4, 10.061], [5.24, 5.639, 0.983], [0.573, 0.095, 2.41], [2.843, 0.622, 3.841], [4.635, 10.34, 5.756], [10.903, 4.476, 7.079], [10.814, 3.205, 2.41], [2.365, 5.972, 6.537], [2.729, 9.332, 1.995], [10.068, 1.158, 10.754], [7.861, 7.157, 7.812], [8.005, 7.238, 0.08], [9.77, 6.467, 1.838], [2.237, 5.097, 1.154], [7.377, 0.219, 6.194], [5.194, 6.188, 9.109]], "Sn": [[4.882, 8.085, 8.845], [10.121, 2.788, 6.326], [1.947, 4.202, 7.369]], "Zn": [[5.274, 3.069, 2.969], [0.82, 3.834, 0.803], [7.387, 1.504, 4.802], [9.729, 10.619, 2.976], [2.06, 6.839, 4.843], [10.777, 5.322, 9.038], [10.465, 2.499, 9.489], [0.792, 0.56, 0.57], [8.974, 10.638, 7.13], [5.42, 5.945, 3.032], [4.923, 3.143, 8.273], [6.904, 5.667, 8.428], [4.369, 3.608, 5.212], [9.003, 2.748, 2.509], [3.772, 2.084, 0.279], [7.403, 4.595, 5.384], [6.675, 0.581, 1.945], [6.152, 7.427, 0.686], [4.032, 8.35, 3.069], [6.923, 9.012, 3.595], [8.941, 5.165, 0.582]]}}, "run_times": ["r²SCAN response to a field in our DFT code, 4 runs (101 atoms): 24 to 31 s each on one H100."]}